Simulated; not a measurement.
{"series": "Gases splitting across Si–O in amorphous Hf₂Si₂O₅N₂", "what_changes": "the gas", "about": "These values are gathered from the members' own records, and the series may have further members that aren't given here. A pair of members is compared in the methods that have both. The methods disagree on it if two put it in opposite orders, each by more than any stated margin, and it's otherwise too close to tell if one is within that margin. Signs are counted likewise. A percentage is null where the mean size is within the margin. Agreement between methods doesn't show that they're right.", "quantities": [{"quantity": "the lowest top over the free gas, in eV", "methods_and_checks": ["Plane-wave PAW DFT in VASP 6.6.1, at Γ, in periodic amorphous cells with no surface, which a learned potential quenched or annealed and DFT relaxed. The learned potential PET-MAD searched the bonds, and r²SCAN+rVV10 repeated a few. The other methods are single points at its structures. A molecule H–Y splits across a bond M–X, to give M–Y and X–H. It reacts, with no second one to help it, and energies have no zero-point term. A top is a path's highest saddle, and its barrier counts from the lowest minimum found before it, inside the film. A lowest value is among the few bonds that DFT repeated, and a typical one is a mean over about three near the potential's median. Energies over the free gas include the strain of making room in a cell of fixed volume, which a surface would spare, and which can outweigh the bonds' own energies in a dense film or for a large molecule. At a metal, Y usually ends among several cations, of which M is only one and needn't be the nearest, so a film's different bonds can give much the same products. In a silicate X may have no second Si, so that the reaction there cuts no bridge between two Si. These reactions missed our thin check against measurements: the lowest energies of reaction were about 1.1 eV (530%) too low, the measured ones lay between our lowest and typical ones, and one of three orders was wrong. In small molecules all four functionals put such tops about 0.2 eV (15%) under CCSD(T)'s, so their agreement doesn't bound the error. A typical value is also unsure by about 0.2 eV (11 to 27%), from the choice of bonds. In films with a metal, a harder search moved values by up to 0.4 eV (about half their size), and a large molecule's typical ones by far more."], "members": [{"member": "H₂", "note": "M and X stay bonded. The path's stretches weren't all joined by saddles' own descents, so it may have a further hump.", "r²SCAN+rVV10": 1.26, "r²SCAN": 1.43, "rev-vdW-DF2": 1.17, "PBE0-D3(BJ)": 1.23}, {"member": "NH₃", "r²SCAN+rVV10": 0.43, "r²SCAN": 0.79, "rev-vdW-DF2": 0.52, "PBE0-D3(BJ)": 0.43}, {"member": "H₂O", "note": "M and X stay bonded.", "r²SCAN+rVV10": -0.21, "r²SCAN": 0.06, "rev-vdW-DF2": -0.08, "PBE0-D3(BJ)": -0.04}, {"member": "HF", "note": "Of the 6 bonds studied, the molecule splits at another bond first at 2. By the potential, the molecule splits at another bond first at 4 of 24 random bonds, so it may have easier ways to react. M and X stay bonded.", "r²SCAN+rVV10": -0.52, "r²SCAN": -0.33, "rev-vdW-DF2": -0.3, "PBE0-D3(BJ)": -0.34}, {"member": "HCl", "note": "Of the 6 bonds studied, the molecule falls apart with no barrier once it's put there at 1 and splits at another bond first at 2. The lowest start with no barrier lies about 4.2 eV over the free gas, in r²SCAN+rVV10. M and X stay bonded. The path's stretches weren't all joined by saddles' own descents, so it may have a further hump.", "r²SCAN+rVV10": 0.52, "r²SCAN": 0.89, "rev-vdW-DF2": 0.64, "PBE0-D3(BJ)": 0.52}, {"member": "HBr", "note": "Of the 6 bonds studied, the molecule splits at another bond first at 2 and falls apart with no barrier once it's put there at 1. The lowest start with no barrier lies about 1.7 eV over the free gas, in r²SCAN+rVV10. M and X stay bonded.", "r²SCAN+rVV10": 0.82, "r²SCAN": 1.26, "rev-vdW-DF2": 0.99, "PBE0-D3(BJ)": 0.72}], "agreement": {"margin": 0.1, "all methods": {"on_each_member's_sign": {"agree": 5, "disagree": 0, "too_close_to_tell": 1}, "on_each_pair's_order": {"agree": 14, "disagree": 0, "too_close_to_tell": 1}}, "r²SCAN against r²SCAN+rVV10": {"on_each_member's_sign": {"agree": 5, "disagree": 0, "too_close_to_tell": 1}, "on_each_pair's_order": {"agree": 14, "disagree": 0, "too_close_to_tell": 1}, "mean_difference": 0.3, "mean_absolute_difference_as_percent_of_the_mean_size": 47.9, "mean_absolute_difference_in_changes_between_members_as_percent_of_their_mean_size": 16.4}, "rev-vdW-DF2 against r²SCAN+rVV10": {"on_each_member's_sign": {"agree": 5, "disagree": 0, "too_close_to_tell": 1}, "on_each_pair's_order": {"agree": 14, "disagree": 0, "too_close_to_tell": 1}, "mean_difference": 0.107, "mean_absolute_difference_as_percent_of_the_mean_size": 21.8, "mean_absolute_difference_in_changes_between_members_as_percent_of_their_mean_size": 14.9}, "PBE0-D3(BJ) against r²SCAN+rVV10": {"on_each_member's_sign": {"agree": 5, "disagree": 0, "too_close_to_tell": 1}, "on_each_pair's_order": {"agree": 14, "disagree": 0, "too_close_to_tell": 1}, "mean_difference": 0.0367, "mean_absolute_difference_as_percent_of_the_mean_size": 12.8, "mean_absolute_difference_in_changes_between_members_as_percent_of_their_mean_size": 16.6}}}, {"quantity": "the barrier at the bond with the lowest top, in eV", "methods_and_checks": ["Plane-wave PAW DFT in VASP 6.6.1, at Γ, in periodic amorphous cells with no surface, which a learned potential quenched or annealed and DFT relaxed. The learned potential PET-MAD searched the bonds, and r²SCAN+rVV10 repeated a few. The other methods are single points at its structures. A molecule H–Y splits across a bond M–X, to give M–Y and X–H. It reacts, with no second one to help it, and energies have no zero-point term. A top is a path's highest saddle, and its barrier counts from the lowest minimum found before it, inside the film. A lowest value is among the few bonds that DFT repeated, and a typical one is a mean over about three near the potential's median. Energies over the free gas include the strain of making room in a cell of fixed volume, which a surface would spare, and which can outweigh the bonds' own energies in a dense film or for a large molecule. At a metal, Y usually ends among several cations, of which M is only one and needn't be the nearest, so a film's different bonds can give much the same products. In a silicate X may have no second Si, so that the reaction there cuts no bridge between two Si. These reactions missed our thin check against measurements: the lowest energies of reaction were about 1.1 eV (530%) too low, the measured ones lay between our lowest and typical ones, and one of three orders was wrong. In small molecules all four functionals put such tops about 0.2 eV (15%) under CCSD(T)'s, so their agreement doesn't bound the error. A typical value is also unsure by about 0.2 eV (11 to 27%), from the choice of bonds. In films with a metal, a harder search moved values by up to 0.4 eV (about half their size), and a large molecule's typical ones by far more."], "members": [{"member": "H₂", "note": "M and X stay bonded. The path's stretches weren't all joined by saddles' own descents, so it may have a further hump.", "r²SCAN+rVV10": 0.79, "r²SCAN": 0.83, "rev-vdW-DF2": 0.65, "PBE0-D3(BJ)": 0.82}, {"member": "NH₃", "r²SCAN+rVV10": 1.91, "r²SCAN": 1.93, "rev-vdW-DF2": 1.77, "PBE0-D3(BJ)": 1.88}, {"member": "H₂O", "note": "M and X stay bonded.", "r²SCAN+rVV10": 0.68, "r²SCAN": 0.7, "rev-vdW-DF2": 0.68, "PBE0-D3(BJ)": 0.77}, {"member": "HF", "note": "Of the 6 bonds studied, the molecule splits at another bond first at 2. By the potential, the molecule splits at another bond first at 4 of 24 random bonds, so it may have easier ways to react. M and X stay bonded.", "r²SCAN+rVV10": 0.06, "r²SCAN": 0.06, "rev-vdW-DF2": 0.08, "PBE0-D3(BJ)": 0.07}, {"member": "HCl", "note": "Of the 6 bonds studied, the molecule falls apart with no barrier once it's put there at 1 and splits at another bond first at 2. M and X stay bonded. The path's stretches weren't all joined by saddles' own descents, so it may have a further hump.", "r²SCAN+rVV10": 0.39, "r²SCAN": 0.39, "rev-vdW-DF2": 0.37, "PBE0-D3(BJ)": 0.39}, {"member": "HBr", "note": "Of the 6 bonds studied, the molecule splits at another bond first at 2 and falls apart with no barrier once it's put there at 1. M and X stay bonded.", "r²SCAN+rVV10": 0.41, "r²SCAN": 0.42, "rev-vdW-DF2": 0.45, "PBE0-D3(BJ)": 0.38}], "agreement": {"margin": 0.1, "all methods": {"on_each_member's_sign": {"agree": 5, "disagree": 0, "too_close_to_tell": 1}, "on_each_pair's_order": {"agree": 13, "disagree": 0, "too_close_to_tell": 2}}, "r²SCAN against r²SCAN+rVV10": {"on_each_member's_sign": {"agree": 5, "disagree": 0, "too_close_to_tell": 1}, "on_each_pair's_order": {"agree": 14, "disagree": 0, "too_close_to_tell": 1}, "mean_difference": 0.015, "mean_absolute_difference_as_percent_of_the_mean_size": 2.1, "mean_absolute_difference_in_changes_between_members_as_percent_of_their_mean_size": 2.5}, "rev-vdW-DF2 against r²SCAN+rVV10": {"on_each_member's_sign": {"agree": 5, "disagree": 0, "too_close_to_tell": 1}, "on_each_pair's_order": {"agree": 13, "disagree": 0, "too_close_to_tell": 2}, "mean_difference": -0.04, "mean_absolute_difference_as_percent_of_the_mean_size": 8.5, "mean_absolute_difference_in_changes_between_members_as_percent_of_their_mean_size": 13.1}, "PBE0-D3(BJ) against r²SCAN+rVV10": {"on_each_member's_sign": {"agree": 5, "disagree": 0, "too_close_to_tell": 1}, "on_each_pair's_order": {"agree": 13, "disagree": 0, "too_close_to_tell": 2}, "mean_difference": 0.0117, "mean_absolute_difference_as_percent_of_the_mean_size": 4.5, "mean_absolute_difference_in_changes_between_members_as_percent_of_their_mean_size": 7.4}}}, {"quantity": "the lowest energy of reaction, in eV", "methods_and_checks": ["Plane-wave PAW DFT in VASP 6.6.1, at Γ, in periodic amorphous cells with no surface, which a learned potential quenched or annealed and DFT relaxed. The learned potential PET-MAD searched the bonds, and r²SCAN+rVV10 repeated a few. The other methods are single points at its structures. A molecule H–Y splits across a bond M–X, to give M–Y and X–H. It reacts, with no second one to help it, and energies have no zero-point term. A top is a path's highest saddle, and its barrier counts from the lowest minimum found before it, inside the film. A lowest value is among the few bonds that DFT repeated, and a typical one is a mean over about three near the potential's median. Energies over the free gas include the strain of making room in a cell of fixed volume, which a surface would spare, and which can outweigh the bonds' own energies in a dense film or for a large molecule. At a metal, Y usually ends among several cations, of which M is only one and needn't be the nearest, so a film's different bonds can give much the same products. In a silicate X may have no second Si, so that the reaction there cuts no bridge between two Si. These reactions missed our thin check against measurements: the lowest energies of reaction were about 1.1 eV (530%) too low, the measured ones lay between our lowest and typical ones, and one of three orders was wrong. In small molecules all four functionals put such tops about 0.2 eV (15%) under CCSD(T)'s, so their agreement doesn't bound the error. A typical value is also unsure by about 0.2 eV (11 to 27%), from the choice of bonds. In films with a metal, a harder search moved values by up to 0.4 eV (about half their size), and a large molecule's typical ones by far more."], "members": [{"member": "H₂", "r²SCAN+rVV10": 0.04, "r²SCAN": 0.19, "rev-vdW-DF2": 0.02, "PBE0-D3(BJ)": 0.06}, {"member": "NH₃", "r²SCAN+rVV10": -0.27, "r²SCAN": 0.1, "rev-vdW-DF2": -0.19, "PBE0-D3(BJ)": -0.27}, {"member": "H₂O", "note": "With the gas taken from the path's start, the film relaxes to a form 0.27 eV over its first, so energies over the bare film may be too high by as much, and the barrier off by as much.", "r²SCAN+rVV10": -1.12, "r²SCAN": -0.87, "rev-vdW-DF2": -0.75, "PBE0-D3(BJ)": -1.15}, {"member": "HF", "note": "M and X stay bonded.", "r²SCAN+rVV10": -1.03, "r²SCAN": -0.83, "rev-vdW-DF2": -0.86, "PBE0-D3(BJ)": -0.83}, {"member": "HCl", "note": "M and X stay bonded.", "r²SCAN+rVV10": -0.2, "r²SCAN": 0.19, "rev-vdW-DF2": -0.07, "PBE0-D3(BJ)": -0.2}, {"member": "HBr", "note": "M and X stay bonded.", "r²SCAN+rVV10": -0.01, "r²SCAN": 0.44, "rev-vdW-DF2": 0.1, "PBE0-D3(BJ)": -0.13}], "agreement": {"margin": 0.1, "all methods": {"on_each_member's_sign": {"agree": 2, "disagree": 2, "too_close_to_tell": 2}, "on_each_pair's_order": {"agree": 9, "disagree": 2, "too_close_to_tell": 4}}, "r²SCAN against r²SCAN+rVV10": {"on_each_member's_sign": {"agree": 2, "disagree": 1, "too_close_to_tell": 3}, "on_each_pair's_order": {"agree": 10, "disagree": 0, "too_close_to_tell": 5}, "mean_difference": 0.302, "mean_absolute_difference_as_percent_of_the_mean_size": 67.8, "mean_absolute_difference_in_changes_between_members_as_percent_of_their_mean_size": 24.5}, "rev-vdW-DF2 against r²SCAN+rVV10": {"on_each_member's_sign": {"agree": 3, "disagree": 0, "too_close_to_tell": 3}, "on_each_pair's_order": {"agree": 11, "disagree": 0, "too_close_to_tell": 4}, "mean_difference": 0.14, "mean_absolute_difference_as_percent_of_the_mean_size": 33.0, "mean_absolute_difference_in_changes_between_members_as_percent_of_their_mean_size": 25.1}, "PBE0-D3(BJ) against r²SCAN+rVV10": {"on_each_member's_sign": {"agree": 4, "disagree": 0, "too_close_to_tell": 2}, "on_each_pair's_order": {"agree": 11, "disagree": 0, "too_close_to_tell": 4}, "mean_difference": 0.0117, "mean_absolute_difference_as_percent_of_the_mean_size": 13.9, "mean_absolute_difference_in_changes_between_members_as_percent_of_their_mean_size": 19.6}}}, {"quantity": "a typical top over the free gas, in eV", "methods_and_checks": ["Plane-wave PAW DFT in VASP 6.6.1, at Γ, in periodic amorphous cells with no surface, which a learned potential quenched or annealed and DFT relaxed. The learned potential PET-MAD searched the bonds, and r²SCAN+rVV10 repeated a few. The other methods are single points at its structures. A molecule H–Y splits across a bond M–X, to give M–Y and X–H. It reacts, with no second one to help it, and energies have no zero-point term. A top is a path's highest saddle, and its barrier counts from the lowest minimum found before it, inside the film. A lowest value is among the few bonds that DFT repeated, and a typical one is a mean over about three near the potential's median. Energies over the free gas include the strain of making room in a cell of fixed volume, which a surface would spare, and which can outweigh the bonds' own energies in a dense film or for a large molecule. At a metal, Y usually ends among several cations, of which M is only one and needn't be the nearest, so a film's different bonds can give much the same products. In a silicate X may have no second Si, so that the reaction there cuts no bridge between two Si. These reactions missed our thin check against measurements: the lowest energies of reaction were about 1.1 eV (530%) too low, the measured ones lay between our lowest and typical ones, and one of three orders was wrong. In small molecules all four functionals put such tops about 0.2 eV (15%) under CCSD(T)'s, so their agreement doesn't bound the error. A typical value is also unsure by about 0.2 eV (11 to 27%), from the choice of bonds. In films with a metal, a harder search moved values by up to 0.4 eV (about half their size), and a large molecule's typical ones by far more."], "members": [{"member": "H₂", "note": "It's over 3 bonds. M and X stay bonded at 2 of them. A doubt at one of them: The path's stretches weren't all joined by saddles' own descents, so it may have a further hump. ", "r²SCAN+rVV10": 2.58, "r²SCAN": 2.71, "rev-vdW-DF2": 2.59, "PBE0-D3(BJ)": 2.42}, {"member": "NH₃", "note": "It's over 3 bonds. A doubt at one of them: The path's stretches weren't all joined by saddles' own descents, so it may have a further hump. A doubt at one of them: With the gas taken from the path's start, the film relaxes to a form 0.71 eV over its first, so energies over the bare film may be too high by as much, and the barrier off by as much. The path's stretches weren't all joined by saddles' own descents, so it may have a further hump. A doubt at one of them: The path's stretches weren't all joined by saddles' own descents, so it may have a further hump.", "r²SCAN+rVV10": 2.79, "r²SCAN": 3.13, "rev-vdW-DF2": 2.9, "PBE0-D3(BJ)": 2.63}, {"member": "H₂O", "note": "It's over 3 bonds. M and X stay bonded at 2 of them. A doubt at one of them: The path's stretches weren't all joined by saddles' own descents, so it may have a further hump. The path's own end is only 0.18 eV under its top, so the way on to the products' lowest form may pass higher.", "r²SCAN+rVV10": 1.68, "r²SCAN": 1.96, "rev-vdW-DF2": 1.71, "PBE0-D3(BJ)": 1.79}, {"member": "HF", "note": "It's over 2 bonds. The potential found a path of this reaction's own at only 9 of 24 random bonds. Of the 3 typical bonds studied, the molecule splits at another bond first at 1. M and X stay bonded at 2 of them. A doubt at one of them: The path's stretches weren't all joined by saddles' own descents, so it may have a further hump.", "r²SCAN+rVV10": 0.64, "r²SCAN": 0.84, "rev-vdW-DF2": 0.69, "PBE0-D3(BJ)": 0.81}, {"member": "HCl", "note": "Of the 3 typical bonds studied, the molecule falls apart with no barrier once it's put there at 1 and splits at another bond first at 1."}, {"member": "HBr", "note": "Of the 3 typical bonds studied, the molecule splits at another bond first at 1 and falls apart with no barrier once it's put there at 1."}], "agreement": {"margin": 0.1, "all methods": {"on_each_member's_sign": {"agree": 4, "disagree": 0}, "on_each_pair's_order": {"agree": 6, "disagree": 0}}, "r²SCAN against r²SCAN+rVV10": {"on_each_member's_sign": {"agree": 4, "disagree": 0}, "on_each_pair's_order": {"agree": 6, "disagree": 0}, "mean_difference": 0.237, "mean_absolute_difference_as_percent_of_the_mean_size": 12.4, "mean_absolute_difference_in_changes_between_members_as_percent_of_their_mean_size": 9.7}, "rev-vdW-DF2 against r²SCAN+rVV10": {"on_each_member's_sign": {"agree": 4, "disagree": 0}, "on_each_pair's_order": {"agree": 6, "disagree": 0}, "mean_difference": 0.05, "mean_absolute_difference_as_percent_of_the_mean_size": 2.6, "mean_absolute_difference_in_changes_between_members_as_percent_of_their_mean_size": 4.4}, "PBE0-D3(BJ) against r²SCAN+rVV10": {"on_each_member's_sign": {"agree": 4, "disagree": 0}, "on_each_pair's_order": {"agree": 6, "disagree": 0}, "mean_difference": -0.01, "mean_absolute_difference_as_percent_of_the_mean_size": 7.8, "mean_absolute_difference_in_changes_between_members_as_percent_of_their_mean_size": 17.1}}}, {"quantity": "a typical barrier, in eV", "methods_and_checks": ["Plane-wave PAW DFT in VASP 6.6.1, at Γ, in periodic amorphous cells with no surface, which a learned potential quenched or annealed and DFT relaxed. The learned potential PET-MAD searched the bonds, and r²SCAN+rVV10 repeated a few. The other methods are single points at its structures. A molecule H–Y splits across a bond M–X, to give M–Y and X–H. It reacts, with no second one to help it, and energies have no zero-point term. A top is a path's highest saddle, and its barrier counts from the lowest minimum found before it, inside the film. A lowest value is among the few bonds that DFT repeated, and a typical one is a mean over about three near the potential's median. Energies over the free gas include the strain of making room in a cell of fixed volume, which a surface would spare, and which can outweigh the bonds' own energies in a dense film or for a large molecule. At a metal, Y usually ends among several cations, of which M is only one and needn't be the nearest, so a film's different bonds can give much the same products. In a silicate X may have no second Si, so that the reaction there cuts no bridge between two Si. These reactions missed our thin check against measurements: the lowest energies of reaction were about 1.1 eV (530%) too low, the measured ones lay between our lowest and typical ones, and one of three orders was wrong. In small molecules all four functionals put such tops about 0.2 eV (15%) under CCSD(T)'s, so their agreement doesn't bound the error. A typical value is also unsure by about 0.2 eV (11 to 27%), from the choice of bonds. In films with a metal, a harder search moved values by up to 0.4 eV (about half their size), and a large molecule's typical ones by far more."], "members": [{"member": "H₂", "note": "It's over 3 bonds. M and X stay bonded at 2 of them. A doubt at one of them: The path's stretches weren't all joined by saddles' own descents, so it may have a further hump. ", "r²SCAN+rVV10": 2.45, "r²SCAN": 2.45, "rev-vdW-DF2": 2.42, "PBE0-D3(BJ)": 2.33}, {"member": "NH₃", "note": "It's over 3 bonds. A doubt at one of them: The path's stretches weren't all joined by saddles' own descents, so it may have a further hump. A doubt at one of them: With the gas taken from the path's start, the film relaxes to a form 0.71 eV over its first, so energies over the bare film may be too high by as much, and the barrier off by as much. The path's stretches weren't all joined by saddles' own descents, so it may have a further hump. A doubt at one of them: The path's stretches weren't all joined by saddles' own descents, so it may have a further hump.", "r²SCAN+rVV10": 1.99, "r²SCAN": 1.97, "rev-vdW-DF2": 1.9, "PBE0-D3(BJ)": 1.9}, {"member": "H₂O", "note": "It's over 3 bonds. M and X stay bonded at 2 of them. A doubt at one of them: The path's stretches weren't all joined by saddles' own descents, so it may have a further hump. The path's own end is only 0.18 eV under its top, so the way on to the products' lowest form may pass higher.", "r²SCAN+rVV10": 2.2, "r²SCAN": 2.2, "rev-vdW-DF2": 2.06, "PBE0-D3(BJ)": 2.2}, {"member": "HF", "note": "It's over 2 bonds. The potential found a path of this reaction's own at only 9 of 24 random bonds. Of the 3 typical bonds studied, the molecule splits at another bond first at 1. M and X stay bonded at 2 of them. A doubt at one of them: The path's stretches weren't all joined by saddles' own descents, so it may have a further hump.", "r²SCAN+rVV10": 1.3, "r²SCAN": 1.31, "rev-vdW-DF2": 1.19, "PBE0-D3(BJ)": 1.34}, {"member": "HCl", "note": "Of the 3 typical bonds studied, the molecule falls apart with no barrier once it's put there at 1 and splits at another bond first at 1."}, {"member": "HBr", "note": "Of the 3 typical bonds studied, the molecule splits at another bond first at 1 and falls apart with no barrier once it's put there at 1."}], "agreement": {"margin": 0.1, "all methods": {"on_each_member's_sign": {"agree": 4, "disagree": 0}, "on_each_pair's_order": {"agree": 6, "disagree": 0}}, "r²SCAN against r²SCAN+rVV10": {"on_each_member's_sign": {"agree": 4, "disagree": 0}, "on_each_pair's_order": {"agree": 6, "disagree": 0}, "mean_difference": -0.0025, "mean_absolute_difference_as_percent_of_the_mean_size": 0.4, "mean_absolute_difference_in_changes_between_members_as_percent_of_their_mean_size": 2.5}, "rev-vdW-DF2 against r²SCAN+rVV10": {"on_each_member's_sign": {"agree": 4, "disagree": 0}, "on_each_pair's_order": {"agree": 6, "disagree": 0}, "mean_difference": -0.0925, "mean_absolute_difference_as_percent_of_the_mean_size": 4.7, "mean_absolute_difference_in_changes_between_members_as_percent_of_their_mean_size": 9.6}, "PBE0-D3(BJ) against r²SCAN+rVV10": {"on_each_member's_sign": {"agree": 4, "disagree": 0}, "on_each_pair's_order": {"agree": 6, "disagree": 0}, "mean_difference": -0.0425, "mean_absolute_difference_as_percent_of_the_mean_size": 3.1, "mean_absolute_difference_in_changes_between_members_as_percent_of_their_mean_size": 15.6}}}, {"quantity": "a typical energy of reaction, in eV", "methods_and_checks": ["Plane-wave PAW DFT in VASP 6.6.1, at Γ, in periodic amorphous cells with no surface, which a learned potential quenched or annealed and DFT relaxed. The learned potential PET-MAD searched the bonds, and r²SCAN+rVV10 repeated a few. The other methods are single points at its structures. A molecule H–Y splits across a bond M–X, to give M–Y and X–H. It reacts, with no second one to help it, and energies have no zero-point term. A top is a path's highest saddle, and its barrier counts from the lowest minimum found before it, inside the film. A lowest value is among the few bonds that DFT repeated, and a typical one is a mean over about three near the potential's median. Energies over the free gas include the strain of making room in a cell of fixed volume, which a surface would spare, and which can outweigh the bonds' own energies in a dense film or for a large molecule. At a metal, Y usually ends among several cations, of which M is only one and needn't be the nearest, so a film's different bonds can give much the same products. In a silicate X may have no second Si, so that the reaction there cuts no bridge between two Si. These reactions missed our thin check against measurements: the lowest energies of reaction were about 1.1 eV (530%) too low, the measured ones lay between our lowest and typical ones, and one of three orders was wrong. In small molecules all four functionals put such tops about 0.2 eV (15%) under CCSD(T)'s, so their agreement doesn't bound the error. A typical value is also unsure by about 0.2 eV (11 to 27%), from the choice of bonds. In films with a metal, a harder search moved values by up to 0.4 eV (about half their size), and a large molecule's typical ones by far more."], "members": [{"member": "H₂", "note": "It's over 3 bonds. M and X stay bonded at 2 of them.", "r²SCAN+rVV10": 1.61, "r²SCAN": 1.76, "rev-vdW-DF2": 1.6, "PBE0-D3(BJ)": 1.54}, {"member": "NH₃", "note": "It's over 3 bonds. A doubt at one of them: With the gas taken from the path's start, the film relaxes to a form 0.71 eV over its first, so energies over the bare film may be too high by as much, and the barrier off by as much.", "r²SCAN+rVV10": 0.93, "r²SCAN": 1.25, "rev-vdW-DF2": 1.23, "PBE0-D3(BJ)": 0.76}, {"member": "H₂O", "note": "It's over 3 bonds. M and X stay bonded at 2 of them.", "r²SCAN+rVV10": 0.44, "r²SCAN": 0.74, "rev-vdW-DF2": 0.49, "PBE0-D3(BJ)": 0.58}, {"member": "HF", "note": "It's over 3 bonds. The potential found a path of this reaction's own at only 9 of 24 random bonds. M and X stay bonded at 3 of them.", "r²SCAN+rVV10": -0.23, "r²SCAN": -0.03, "rev-vdW-DF2": -0.1, "PBE0-D3(BJ)": -0.06}, {"member": "HCl", "note": "It's over 3 bonds. The potential found a path of this reaction's own at only 4 of 24 random bonds. M and X stay bonded at 1 of them.", "r²SCAN+rVV10": 2.08, "r²SCAN": 2.47, "rev-vdW-DF2": 2.11, "PBE0-D3(BJ)": 1.99}, {"member": "HBr", "note": "It's over 3 bonds. The potential found a path of this reaction's own at only 5 of 24 random bonds. M and X stay bonded at 2 of them.", "r²SCAN+rVV10": 0.94, "r²SCAN": 1.4, "rev-vdW-DF2": 1.03, "PBE0-D3(BJ)": 0.78}], "agreement": {"margin": 0.1, "all methods": {"on_each_member's_sign": {"agree": 5, "disagree": 0, "too_close_to_tell": 1}, "on_each_pair's_order": {"agree": 14, "disagree": 1}}, "r²SCAN against r²SCAN+rVV10": {"on_each_member's_sign": {"agree": 5, "disagree": 0, "too_close_to_tell": 1}, "on_each_pair's_order": {"agree": 14, "disagree": 0, "too_close_to_tell": 1}, "mean_difference": 0.303, "mean_absolute_difference_as_percent_of_the_mean_size": 29.2, "mean_absolute_difference_in_changes_between_members_as_percent_of_their_mean_size": 14.2}, "rev-vdW-DF2 against r²SCAN+rVV10": {"on_each_member's_sign": {"agree": 5, "disagree": 0, "too_close_to_tell": 1}, "on_each_pair's_order": {"agree": 14, "disagree": 0, "too_close_to_tell": 1}, "mean_difference": 0.0983, "mean_absolute_difference_as_percent_of_the_mean_size": 9.8, "mean_absolute_difference_in_changes_between_members_as_percent_of_their_mean_size": 12.5}, "PBE0-D3(BJ) against r²SCAN+rVV10": {"on_each_member's_sign": {"agree": 5, "disagree": 0, "too_close_to_tell": 1}, "on_each_pair's_order": {"agree": 14, "disagree": 0, "too_close_to_tell": 1}, "mean_difference": -0.03, "mean_absolute_difference_as_percent_of_the_mean_size": 12.8, "mean_absolute_difference_in_changes_between_members_as_percent_of_their_mean_size": 17.4}}}]}